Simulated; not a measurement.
{"material": "amorphous SiO₂/largely crystalline HfO₂ with an oxide layer of 75% Pa and 25% V", "family": "dipole layers between amorphous silica and largely crystalline hafnia", "design": {"dopant": "V", "codopant": "Pa", "share": 75}, "added_cations_1e14_per_cm2": {"Pa": 5.44, "V": 1.81}, "method": "Learned potentials made this structure. NEP89 quenched the two films, and PET-MAD relaxed them, and then, with every mass set to 25 u, melted the middle of the stack at 5000 K, held it at 3200 K for 4.5 ps, cooled it to 1400 K in 9 ps and then to 100 K, and relaxed it. r²SCAN at 500 eV (PAW, Γ point, dipole correction) then relaxed it for up to 12 steps, towards 0.12 eV/Å. Atoms tagged 0 stayed where the potentials put them, and those tagged 2 moved as one body. The undoped stacks' and crystalline oxides' values were calculated beforehand in the DFT code, with the same PAW files. A threshold shift is the vacuum step of a blank, which is the same stack with a layer of HfO₂, less this stack's.", "check_against_measurements": "This method missed its check: for six elements, differences between mean shifts were 0.32 V off, where 0.25 was allowed and predicting no change gives 0.44. That supports a large change's direction, and not its size. The other quantities are unchecked. No measured shift was compared for Pa. No measured shift was compared for V.", "limits": "There is no silicon channel, gate metal or fixed charge, and the layer was put at the interface by hand. The potentials have no explicit long-range electrostatics. PET-MAD's energies favour large dipoles more than r²SCAN's do, so it probably exaggerates differences between layers. The slab's free faces can set its gap. The melt's height is fixed by an assumed volume for each oxide, which the added thickness mostly repeats.", "note": "This is one small glass. Its step scatters from glass to glass by 0.6 to 1.2 V, depending on the layer, so only the mean of many is a prediction. A state's shares are as the DFT code divides it among the atoms, and another division would give other shares.", "zero_of_the_shifts": "The blank only adds HfO₂ to HfO₂, which should shift nothing, yet its vacuum step lies 0.26 ± 0.05 V from that of the stack with no layer, for an unknown cause. So the zero of these shifts is unsure by about that much, and those from the blank were mostly more negative than the measured ones.", "threshold_shift_of_all_cells_V": {"mean": -0.267, "standard_error": 0.06, "cells": 127, "mean_from_the_stack_with_no_layer": -0.001}, "r2SCAN": {"vacuum_step_hafnia_less_silica_eV": -1.105, "slab_gap_eV": 2.233, "highest_filled_state_shares": {"Si": 0.0, "O": 0.93, "Hf": 0.05, "Pa": 0.02, "V": 0.0}, "lowest_empty_state_shares": {"Si": 0.01, "O": 0.25, "Hf": 0.02, "Pa": 0.07, "V": 0.65}, "threshold_shift_V": 0.143, "largest_force_left_eV_per_angstrom": 0.422, "dopants": {"Pa": {"effective_coordination_number": 5.37, "oxygen_bond_angstrom": 2.172, "share_of_its_oxygens_on_Si": 0.12, "share_of_its_oxygens_on_Hf": 0.68}, "V": {"effective_coordination_number": 4.48, "oxygen_bond_angstrom": 1.779, "share_of_its_oxygens_on_Si": 0.2, "share_of_its_oxygens_on_Hf": 0.7}}, "Si_O_Si_bridges": 43, "oxygens_on_one_Si": 10, "O_O_bonds": 0}, "structure_from_the_learned_potentials": {"cell_angstrom": [10.5, 10.5, 30.0], "elements": "Si O Si O O Si Si O Si O O O O Si O Si O O O O Si O Si O O Si Si Si O O O O Si O O Si O O O Si O O O Si O Si O O O O O O O Si Si O O O O O O O Si Si Si O Si O O Si O O Hf Hf Hf Hf Hf O O O Hf Hf O Hf Hf O O O O O O Hf O O O O O O Hf Hf O Hf O O O O O O Hf O O O Hf O Hf O Hf Hf O O O O O Hf O Hf O O O O O Hf Hf O Hf Hf O O O O O O O O O Pa O O O V Pa O O O Pa Pa O O O O O Pa O O V O O O Pa O O O", "tags": "1111001010010000000001011110000101010010101000101011001100011111111100112221222221112211211212121111121211121212221211212212121212211221211121221111111111111111111111111111", "positions_angstrom": [[7.049, 4.744, 9.203], [1.536, 3.608, 11.978], [1.952, 9.049, 11.449], [2.244, 10.372, 10.481], [0.617, 8.298, 5.867], [5.634, 7.336, 8.547], [4.9, 3.05, 10.883], [6.863, 6.361, 8.997], [10.022, 5.02, 14.074], [8.092, 10.269, 7.943], [0.619, 5.64, 6.002], [5.127, 8.079, 9.884], [3.835, 1.949, 5.376], [0.667, 4.243, 6.832], [4.625, 6.351, 7.721], [8.202, 0.136, 6.348], [4.425, 3.103, 7.618], [7.179, 9.641, 5.536], [0.771, 4.534, 8.431], [8.822, 2.155, 8.577], [4.677, 1.736, 8.456], [5.832, 3.958, 9.9], [8.435, 2.931, 7.21], [3.363, 8.331, 11.747], [7.168, 0.716, 13.577], [2.582, 4.846, 11.755], [0.81, 2.616, 13.05], [1.352, 7.004, 6.462], [7.817, 1.752, 6.226], [5.42, 7.312, 5.375], [9.778, 3.491, 6.51], [10.305, 0.444, 10.083], [3.579, 0.453, 6.019], [8.147, 6.797, 12.054], [2.006, 3.444, 6.4], [4.932, 8.496, 11.425], [9.753, 10.49, 5.868], [1.272, 7.04, 8.096], [7.731, 10.437, 16.368], [5.799, 8.831, 5.941], [5.525, 9.936, 11.823], [2.869, 7.014, 5.914], [10.027, 1.895, 12.296], [7.788, 0.97, 8.991], [6.238, 1.427, 8.78], [0.658, 9.84, 6.364], [8.205, 4.629, 10.316], [2.009, 0.063, 5.81], [10.224, 6.122, 10.345], [0.725, 9.852, 7.973], [7.946, 0.825, 10.61], [5.524, 7.336, 12.415], [3.978, 0.544, 7.597], [3.627, 3.347, 6.222], [9.386, 0.695, 11.386], [0.904, 8.468, 10.302], [5.976, 8.555, 7.534], [4.214, 4.76, 5.623], [7.401, 4.099, 7.733], [2.687, 5.885, 12.993], [1.667, 0.274, 16.869], [4.039, 2.059, 9.909], [9.025, 5.594, 11.309], [0.99, 5.908, 9.319], [5.723, 0.737, 12.833], [4.022, 4.142, 11.651], [0.921, 9.94, 9.553], [9.344, 4.699, 12.622], [4.566, 9.791, 5.458], [4.319, 6.324, 6.118], [9.249, 2.655, 18.645], [2.232, 5.633, 10.345], [6.817, 4.389, 23.093], [9.404, 2.636, 24.192], [4.154, 9.638, 24.185], [6.427, 5.764, 16.799], [9.407, 9.636, 24.189], [8.258, 0.89, 24.617], [5.408, 6.137, 22.609], [2.686, 6.138, 22.804], [1.57, 4.389, 23.096], [9.957, 6.092, 20.54], [0.218, 6.466, 13.865], [3.182, 1.181, 18.3], [9.404, 6.135, 24.191], [5.448, 4.392, 24.568], [2.772, 9.039, 15.141], [9.528, 8.248, 20.456], [0.198, 7.891, 24.558], [6.8, 8.137, 21.009], [9.822, 0.055, 19.17], [1.571, 7.889, 23.088], [1.363, 2.059, 18.838], [8.256, 4.389, 24.62], [8.03, 5.926, 19.826], [0.197, 4.384, 24.566], [1.497, 7.668, 20.932], [9.794, 1.368, 15.402], [1.925, 7.402, 13.998], [0.788, 9.438, 20.068], [6.433, 9.555, 18.93], [6.82, 7.884, 23.09], [4.241, 1.022, 20.098], [2.684, 2.641, 22.808], [6.546, 0.518, 21.004], [4.327, 10.497, 16.98], [10.353, 6.012, 18.564], [0.159, 2.631, 22.61], [10.262, 2.061, 20.474], [7.938, 6.135, 22.798], [8.976, 0.918, 21.321], [5.405, 2.647, 22.608], [6.821, 0.889, 23.09], [2.683, 9.64, 22.796], [8.185, 9.85, 20.378], [5.447, 0.89, 24.557], [5.128, 2.934, 20.39], [5.056, 9.634, 20.499], [8.258, 7.882, 24.617], [9.364, 4.034, 20.583], [7.933, 2.641, 22.803], [3.007, 7.893, 24.615], [6.68, 5.96, 14.496], [4.154, 2.64, 24.194], [1.0, 4.091, 17.046], [1.568, 0.889, 23.09], [2.93, 2.306, 16.337], [3.007, 0.887, 24.616], [4.346, 7.645, 20.477], [0.156, 9.64, 22.604], [5.448, 7.889, 24.561], [2.831, 6.142, 20.416], [2.944, 0.626, 15.085], [3.007, 4.392, 24.625], [4.156, 6.139, 24.194], [6.033, 6.255, 20.427], [5.406, 9.635, 22.601], [7.632, 7.446, 16.938], [5.626, 5.936, 18.544], [6.688, 4.309, 20.986], [0.163, 6.134, 22.611], [1.362, 4.844, 20.883], [0.198, 0.884, 24.564], [7.93, 9.636, 22.808], [5.628, 2.117, 11.978], [8.81, 10.164, 14.434], [6.728, 2.797, 19.162], [1.802, 6.752, 16.004], [4.832, 7.69, 16.689], [7.985, 3.979, 19.285], [2.979, 4.449, 17.07], [4.589, 0.637, 13.989], [7.839, 4.614, 17.651], [4.74, 4.772, 16.17], [2.689, 8.379, 17.285], [0.198, 1.982, 17.094], [1.288, 0.731, 20.997], [3.945, 3.085, 18.641], [2.801, 9.645, 19.146], [0.405, 3.649, 14.281], [9.283, 9.928, 12.384], [9.935, 6.914, 16.8], [7.162, 8.529, 14.302], [0.741, 8.408, 18.048], [6.964, 7.108, 13.354], [2.775, 6.288, 18.428], [9.21, 5.288, 15.454], [1.737, 1.482, 13.753], [6.223, 9.217, 16.77], [4.273, 4.781, 20.646], [1.277, 8.961, 12.892], [9.902, 8.579, 15.497]]}, "structure_after_r2SCAN": {"cell_angstrom": [10.5, 10.5, 30.0], "elements": "Si O Si O O Si Si O Si O O O O Si O Si O O O O Si O Si O O Si Si Si O O O O Si O O Si O O O Si O O O Si O Si O O O O O O O Si Si O O O O O O O Si Si Si O Si O O Si O O Hf Hf Hf Hf Hf O O O Hf Hf O Hf Hf O O O O O O Hf O O O O O O Hf Hf O Hf O O O O O O Hf O O O Hf O Hf O Hf Hf O O O O O Hf O Hf O O O O O Hf Hf O Hf Hf O O O O O O O O O Pa O O O V Pa O O O Pa Pa O O O O O Pa O O V O O O Pa O O O", "tags": "1111001010010000000001011110000101010010101000101011001100011111111100112221222221112211211212121111121211121212221211212212121212211221211121221111111111111111111111111111", "positions_angstrom": [[7.08, 4.75, 9.186], [1.574, 3.659, 11.756], [2.019, 9.258, 11.467], [2.193, 10.572, 10.477], [0.617, 8.298, 5.867], [5.634, 7.336, 8.547], [4.974, 3.03, 10.92], [6.863, 6.361, 8.997], [10.031, 4.867, 13.862], [8.092, 10.269, 7.943], [0.619, 5.64, 6.002], [5.018, 8.048, 9.842], [3.835, 1.949, 5.376], [0.667, 4.243, 6.832], [4.625, 6.351, 7.721], [8.202, 0.136, 6.348], [4.425, 3.103, 7.618], [7.179, 9.641, 5.536], [0.771, 4.534, 8.431], [8.822, 2.155, 8.577], [4.677, 1.736, 8.456], [5.933, 3.955, 9.982], [8.435, 2.931, 7.21], [3.446, 8.611, 11.808], [7.387, 0.582, 13.447], [2.67, 4.877, 11.631], [0.98, 2.586, 12.836], [1.352, 7.004, 6.462], [7.817, 1.752, 6.226], [5.42, 7.312, 5.375], [9.778, 3.491, 6.51], [10.255, 0.467, 9.898], [3.579, 0.453, 6.019], [8.21, 6.75, 11.862], [2.006, 3.444, 6.4], [4.986, 8.527, 11.369], [9.753, 10.49, 5.868], [1.272, 7.04, 8.096], [8.177, 10.18, 16.123], [5.799, 8.831, 5.941], [5.77, 9.903, 11.622], [2.869, 7.014, 5.914], [10.192, 1.786, 12.177], [7.788, 0.97, 8.991], [6.238, 1.427, 8.78], [0.658, 9.84, 6.364], [8.375, 4.64, 10.113], [2.009, 0.063, 5.81], [10.41, 6.097, 10.417], [0.725, 9.852, 7.973], [7.948, 0.906, 10.607], [5.552, 7.328, 12.323], [3.978, 0.544, 7.597], [3.627, 3.347, 6.222], [9.429, 0.699, 11.243], [1.032, 8.55, 10.341], [5.976, 8.555, 7.534], [4.214, 4.76, 5.623], [7.401, 4.099, 7.733], [2.693, 5.992, 12.805], [1.836, 0.094, 16.54], [4.087, 2.079, 9.928], [9.126, 5.515, 11.216], [1.087, 5.89, 9.294], [5.932, 0.628, 12.728], [4.093, 4.118, 11.704], [0.945, 9.986, 9.533], [9.214, 4.508, 12.492], [4.566, 9.791, 5.458], [4.319, 6.324, 6.118], [9.312, 2.347, 18.416], [2.423, 5.624, 10.187], [6.95, 4.09, 22.739], [9.537, 2.336, 23.838], [4.287, 9.339, 23.83], [6.524, 5.575, 16.497], [9.539, 9.336, 23.835], [8.39, 0.59, 24.263], [5.54, 5.837, 22.254], [2.819, 5.838, 22.45], [1.703, 4.09, 22.742], [10.071, 5.811, 20.212], [0.168, 6.298, 13.466], [3.288, 0.895, 17.995], [9.536, 5.835, 23.837], [5.581, 4.092, 24.214], [2.932, 8.752, 15.007], [9.659, 7.943, 20.074], [0.33, 7.591, 24.204], [6.912, 7.862, 20.654], [9.945, -0.4, 18.574], [1.703, 7.59, 22.734], [1.386, 1.578, 18.596], [8.389, 4.09, 24.266], [8.146, 5.666, 19.497], [0.33, 4.085, 24.211], [1.623, 7.358, 20.562], [10.202, 0.997, 14.961], [1.757, 7.38, 13.872], [0.945, 9.152, 19.73], [6.644, 9.277, 18.576], [6.952, 7.584, 22.735], [4.423, 0.738, 19.737], [2.816, 2.341, 22.454], [6.721, 0.192, 20.667], [4.518, 9.971, 16.885], [10.562, 5.69, 18.261], [0.292, 2.332, 22.256], [10.477, 1.938, 20.22], [8.071, 5.835, 22.444], [9.208, 0.621, 20.789], [5.537, 2.347, 22.254], [6.953, 0.589, 22.736], [2.816, 9.34, 22.442], [8.321, 9.534, 19.995], [5.579, 0.591, 24.202], [5.202, 2.674, 20.031], [5.206, 9.346, 20.152], [8.39, 7.582, 24.263], [9.448, 3.805, 20.293], [8.066, 2.341, 22.449], [3.14, 7.593, 24.261], [6.792, 5.79, 14.213], [4.287, 2.341, 23.84], [1.257, 3.241, 16.655], [1.701, 0.589, 22.736], [3.569, 1.855, 16.041], [3.14, 0.588, 24.261], [4.457, 7.359, 20.056], [0.289, 9.34, 22.25], [5.58, 7.59, 24.207], [2.943, 5.812, 20.018], [3.048, 0.405, 14.759], [3.139, 4.093, 24.271], [4.288, 5.84, 23.84], [6.149, 5.978, 20.102], [5.539, 9.335, 22.247], [7.81, 7.251, 16.68], [5.758, 5.633, 18.244], [6.814, 4.011, 20.614], [0.296, 5.834, 22.257], [1.498, 4.486, 20.54], [0.33, 0.584, 24.21], [8.063, 9.336, 22.453], [5.695, 2.065, 12.004], [9.099, 9.928, 14.112], [6.755, 2.531, 18.773], [1.809, 6.472, 15.744], [5.159, 7.423, 16.38], [8.045, 3.713, 18.975], [3.059, 4.0, 16.587], [4.809, 0.303, 13.862], [7.921, 4.351, 17.371], [4.838, 4.568, 15.872], [3.007, 7.998, 17.047], [0.015, 1.212, 17.028], [1.423, 0.43, 20.684], [3.86, 2.843, 18.39], [2.911, 9.352, 18.869], [0.502, 3.576, 14.046], [9.347, 9.806, 12.056], [10.088, 6.765, 16.611], [7.378, 8.383, 14.134], [1.005, 8.098, 17.74], [7.036, 7.002, 13.148], [2.974, 5.914, 18.023], [9.33, 5.166, 15.292], [2.069, 1.549, 13.452], [6.474, 9.056, 16.452], [4.411, 4.528, 20.354], [1.332, 9.208, 12.924], [10.29, 8.321, 15.144]]}, "run_times": ["melt and quench of 2 cells with the learned potential PET-MAD, 64 runs (172 atoms): 1,989 to 6,439 s each on 4 vCPUs (AMD EPYC, Intel Xeon).", "r²SCAN relaxation, 128 runs (172 atoms): 423 to 2,079 s each on 16 vCPUs (AMD EPYC, Intel Xeon).", "HSE06 single point, 4 runs (172 atoms): 623 to 1,666 s each on 16 vCPUs (AMD EPYC, Intel Xeon)."]}